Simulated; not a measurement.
{"series": "Pt in the voids of amorphous compounds that are half Ta", "what_changes": "the other half", "about": "These values are gathered from the members' own records, and the series may have further members that aren't given here. A pair of members is compared in the methods that have both. The methods disagree on it if two put it in opposite orders, each by more than any stated margin, and it's otherwise too close to tell if one is within that margin. Signs are counted likewise. A percentage is null where the mean size is within the margin. Agreement between methods doesn't show that they're right.", "quantities": [{"quantity": "the mean solution energy of an extra atom that was put into a void, against its element, in eV", "methods_and_checks": ["Plane-wave PAW DFT, on paths that a learned potential proposed, in cells of 100 to 120 atoms that learned potentials quenched. The other methods are single points on them, and PBEsol's and RPBE's are scaled to their own volumes. This missed its check. It rests on three loose measurements of Cu's activation energy, with a mark of 25% on average. The last probably includes the energy of solution, and our mean top over the element is 58% under it. We found no value that we could use for amorphous Ta–N, Ta–Si–N, Ti–Si–N, W–N or a carbide. In 32 scored cases in metallic glasses the same barrier was on average 53% off, and too low in all. So these single hops' barriers and rates shouldn't be taken for those of long-range diffusion. No solution energy was checked. Sites differ, so in nitrides and carbides a case's mean solution energy has a standard error of about 0.24 eV (34% of its typical size), and its mean barrier one of 0.23 eV (18%). In other hosts those are 0.16 eV (26%) and 0.18 eV (16%)."], "members": [{"member": "amorphous TaC", "note": "Its record has doubts on 3 of 6 places.", "r²SCAN": -0.54, "PBEsol": -0.9, "RPBE": -0.5}, {"member": "amorphous Ta₅₀C₂₅N₂₅", "note": "In 1 of 6 places it took a host atom's site. Its record has doubts on 4 of 6 places.", "r²SCAN": 0.28, "PBEsol": 0.1, "RPBE": 0.3}, {"member": "amorphous TaN", "note": "In 1 of 6 places it took a host atom's site. Its record has doubts on 2 of 6 places.", "PBEsol": 0.01, "RPBE": 0.24}, {"member": "amorphous Ta₅₀N₃₂O₁₈", "note": "Its record has doubts on 2 of 6 places.", "r²SCAN": 0.17, "PBEsol": 0.18, "RPBE": 0.56}]}, {"quantity": "the mean barrier of the lowest single hop that was found from where it came to rest, in eV", "methods_and_checks": ["Plane-wave PAW DFT, on paths that a learned potential proposed, in cells of 100 to 120 atoms that learned potentials quenched. The other methods are single points on them, and PBEsol's and RPBE's are scaled to their own volumes. This missed its check. It rests on three loose measurements of Cu's activation energy, with a mark of 25% on average. The last probably includes the energy of solution, and our mean top over the element is 58% under it. We found no value that we could use for amorphous Ta–N, Ta–Si–N, Ti–Si–N, W–N or a carbide. In 32 scored cases in metallic glasses the same barrier was on average 53% off, and too low in all. So these single hops' barriers and rates shouldn't be taken for those of long-range diffusion. No solution energy was checked. Sites differ, so in nitrides and carbides a case's mean solution energy has a standard error of about 0.24 eV (34% of its typical size), and its mean barrier one of 0.23 eV (18%). In other hosts those are 0.16 eV (26%) and 0.18 eV (16%)."], "members": [{"member": "amorphous TaC", "note": "Its record has doubts on 3 of 6 places.", "r²SCAN": 1.51, "PBEsol": 1.62, "RPBE": 1.43}, {"member": "amorphous Ta₅₀C₂₅N₂₅", "note": "In 1 of 6 places it took a host atom's site. Its record has doubts on 4 of 6 places.", "r²SCAN": 1.74, "PBEsol": 1.63, "RPBE": 1.57}, {"member": "amorphous TaN", "note": "In 1 of 6 places it took a host atom's site. Its record has doubts on 2 of 6 places.", "r²SCAN": 2.2, "PBEsol": 2.28, "RPBE": 2.04}, {"member": "amorphous Ta₅₀N₃₂O₁₈", "note": "Its record has doubts on 2 of 6 places.", "r²SCAN": 1.85, "PBEsol": 1.85, "RPBE": 1.72}], "agreement": {"margin": 0.05, "all methods": {"on_each_member's_sign": {"agree": 4, "disagree": 0}, "on_each_pair's_order": {"agree": 5, "disagree": 0, "too_close_to_tell": 1}}, "PBEsol against r²SCAN": {"on_each_member's_sign": {"agree": 4, "disagree": 0}, "on_each_pair's_order": {"agree": 5, "disagree": 0, "too_close_to_tell": 1}, "mean_difference": 0.02, "mean_absolute_difference_as_percent_of_the_mean_size": 4.1, "mean_absolute_difference_in_changes_between_members_as_percent_of_their_mean_size": 33.9}, "RPBE against r²SCAN": {"on_each_member's_sign": {"agree": 4, "disagree": 0}, "on_each_pair's_order": {"agree": 6, "disagree": 0}, "mean_difference": -0.135, "mean_absolute_difference_as_percent_of_the_mean_size": 7.4, "mean_absolute_difference_in_changes_between_members_as_percent_of_their_mean_size": 13.8}}}, {"quantity": "the mean energy at that hop's top, against the guest's element, in eV", "methods_and_checks": ["Plane-wave PAW DFT, on paths that a learned potential proposed, in cells of 100 to 120 atoms that learned potentials quenched. The other methods are single points on them, and PBEsol's and RPBE's are scaled to their own volumes. This missed its check. It rests on three loose measurements of Cu's activation energy, with a mark of 25% on average. The last probably includes the energy of solution, and our mean top over the element is 58% under it. We found no value that we could use for amorphous Ta–N, Ta–Si–N, Ti–Si–N, W–N or a carbide. In 32 scored cases in metallic glasses the same barrier was on average 53% off, and too low in all. So these single hops' barriers and rates shouldn't be taken for those of long-range diffusion. No solution energy was checked. Sites differ, so in nitrides and carbides a case's mean solution energy has a standard error of about 0.24 eV (34% of its typical size), and its mean barrier one of 0.23 eV (18%). In other hosts those are 0.16 eV (26%) and 0.18 eV (16%)."], "members": [{"member": "amorphous TaC", "note": "Its record has doubts on 3 of 6 places.", "r²SCAN": 0.97, "PBEsol": 0.72, "RPBE": 0.94}, {"member": "amorphous Ta₅₀C₂₅N₂₅", "note": "In 1 of 6 places it took a host atom's site. Its record has doubts on 4 of 6 places.", "r²SCAN": 2.01, "PBEsol": 1.73, "RPBE": 1.86}, {"member": "amorphous TaN", "note": "In 1 of 6 places it took a host atom's site. Its record has doubts on 2 of 6 places.", "r²SCAN": 2.35, "PBEsol": 2.29, "RPBE": 2.28}, {"member": "amorphous Ta₅₀N₃₂O₁₈", "note": "Its record has doubts on 2 of 6 places.", "r²SCAN": 2.02, "PBEsol": 2.02, "RPBE": 2.28}], "agreement": {"margin": 0.05, "all methods": {"on_each_member's_sign": {"agree": 4, "disagree": 0}, "on_each_pair's_order": {"agree": 4, "disagree": 0, "too_close_to_tell": 2}}, "PBEsol against r²SCAN": {"on_each_member's_sign": {"agree": 4, "disagree": 0}, "on_each_pair's_order": {"agree": 5, "disagree": 0, "too_close_to_tell": 1}, "mean_difference": -0.147, "mean_absolute_difference_as_percent_of_the_mean_size": 8.0, "mean_absolute_difference_in_changes_between_members_as_percent_of_their_mean_size": 24.8}, "RPBE against r²SCAN": {"on_each_member's_sign": {"agree": 4, "disagree": 0}, "on_each_pair's_order": {"agree": 4, "disagree": 0, "too_close_to_tell": 2}, "mean_difference": 0.0025, "mean_absolute_difference_as_percent_of_the_mean_size": 6.9, "mean_absolute_difference_in_changes_between_members_as_percent_of_their_mean_size": 30.6}}}]}